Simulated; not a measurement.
{"formula": "Ta3N5", "space_group": "Cmcm", "property": "a dopant's or impurity's charge states, levels and formation energy", "of": {"defect": "interstitial Cl"}, "series": ["Guests between the atoms in Ta3N5 (Cmcm)", "Cl between the atoms in different crystals"], "results": {"r²SCAN": {"method": {"name": "r²SCAN supercell at one k-point, searched from several starting structures in PBEsol, with more supplied afterwards, corrected for its size, and set against HSE06's band edges, with the energies of the states that are stable or nearly so from a larger supercell of 160 atoms", "program": "VASP 6.6.1 for the supercells and the alignment of the band edges, and our DFT code for the host's permittivities, gap in HSE06 and competing phases, with our own scripts for the search, the relaxations and the size correction", "known_error": "As it's run here, against 10 measured levels of interstitials (all in Si or Ge), this method was 0.08 eV off on average, or 7% of the gap (18% at worst), where guessing mid-gap is 27% off. Any that it didn't find in the gap (2) count as at its edge. That passed our mark. The tests of the method as it's run here weren't blind: the calculation, and our rules for which values count, were refined after results on those cases had been seen, though nothing was fitted to them. Formation energies were checked only for 8 interstitial 3d metals in Si, and were 0.43 eV (16%) from measured ones on average, and mostly too low.", "formation_energies": "They are VASP's, all lowered by 0.13 eV, which is our DFT code's difference from it on single points at a charge of +1, each with its own elements. That is because VASP's PAW files here are lighter."}, "values": {"host_band_gap_in_HSE06_eV": 2.27, "stable_charges": [5, 1, -1], "further_charges_may_be_stable": true, "transition_levels": [{"charges": "+5/+1", "above_valence_band_eV": 0.75, "below_conduction_band_eV": 1.52}, {"charges": "+1/-1", "above_valence_band_eV": 1.31, "below_conduction_band_eV": 0.96}], "formation_energy_with_fermi_level_at_valence_band_top_eV": {"+5": -1.18, "+4": 0.23, "+3": 0.33, "+2": 1.27, "+1": 1.82, "0": 3.74, "-1": 4.44}, "formation_energy_with_fermi_level_in_mid_gap_eV": 2.95, "growth_for_these_energies": {"chemical_potentials_from_elements_at_0_K_eV": {"Cl": -1.58}, "in_equilibrium_with": ["solid TaN from the Materials Project", "solid TaCl₅ from the Materials Project"]}}, "bader_charges": {"method": "Bader's partition of r²SCAN's density in our DFT code, on VASP's structures and spins, in units of e. They are usually much smaller than formal charges.", "by_the_cell's_charge": {"+5": {"guest": -0.65, "nearest_neighbours": [{"element": "Ta", "count": 3, "mean_charge": 2.7, "in_the_perfect_crystal": 2.71}, {"element": "N", "count": 7, "mean_charge": -1.58, "in_the_perfect_crystal": -1.62}]}, "+1": {"guest": -0.67, "nearest_neighbours": [{"element": "Ta", "count": 3, "mean_charge": 2.64, "in_the_perfect_crystal": 2.71}, {"element": "N", "count": 5, "mean_charge": -1.5, "in_the_perfect_crystal": -1.62}]}, "−1": {"guest": -0.66, "nearest_neighbours": [{"element": "Ta", "count": 2, "mean_charge": 2.71, "in_the_perfect_crystal": 2.73}, {"element": "N", "count": 7, "mean_charge": -1.58, "in_the_perfect_crystal": -1.61}]}}}, "second_code": {"method": "Our DFT code repeated the stable states in r²SCAN as single points on VASP's structures and spins, with its own PAW files and its own energies of the elements. It then searched each for a lower electronic state, with the spin free and the atoms held. The structures, the band edges, any change in a larger supercell and any hydrogen-like estimate are taken from the first calculation, so those aren't checked.", "levels_above_valence_band": {"(+5/+1)": {"VASP_eV": 0.75, "dft_eV": 0.77, "difference_as_percent_of_the_gap": 0.7}, "(+1/−1)": {"VASP_eV": 1.31, "dft_eV": 1.35, "difference_as_percent_of_the_gap": 1.8}}, "formation_energy_from_the_elements_in_mid_gap": {"VASP_eV": 1.5, "dft_eV": 1.38, "difference_as_percent": -8.4}, "search_by_charge": {"+5": "It found no state more than 0.05 eV lower.", "+1": "It found no state more than 0.05 eV lower.", "−1": "It found no state more than 0.05 eV lower."}}, "g0w0": {"method": "Our DFT code ran G₀W₀ from r²SCAN, without spin–orbit coupling, on the host's own cell, with a k-mesh of 4×4×2, and on the defect's closed shells, with the supercell's 80 sites and one k-point. A closed shell's quasiparticle gives the level with the atoms held, and our own code corrects that for the cell's size, taking its charge as a point. VASP's energy of the relaxation that follows is added where an electron leaves, and subtracted where one arrives. A level that takes several electrons at once is the mean of its steps. These levels weren't converged in the cell's size or checked against measurements, and a d or f level can depend strongly on the functional from which G₀W₀ starts.", "host's_gap_eV": 2.08, "levels": {"(+5/+1)": {"r²SCAN's_level_as_percent_of_HSE06's_gap": 33, "no_value_in_G₀W₀": "Some of the charge went to a band."}}}}, "HSE06": {"method": {"name": "HSE06 supercell at one k-point, with the atoms relaxed from where r²SCAN left them after a search in PBEsol, and from the structures that were supplied afterwards, and corrected for its size, with r²SCAN's changes of energy in a larger supercell of 160 atoms", "program": "Our DFT code, after the semilocal runs in VASP 6.6.1, with our own scripts for the search, the relaxations and the size correction", "known_error": "As it's run here, against 9 measured levels of interstitials (all in Si or Ge), this method was 0.13 eV off on average, or 12% of the gap (28% at worst), where guessing mid-gap is 26% off. Any that it didn't find in the gap (2) count as at its edge. That missed our pass mark, since it lacked over a fifth of the levels. It gave no value for 1 more. The tests of the method as it's run here weren't blind: the calculation, and our rules for which values count, were refined after results on those cases had been seen, though nothing was fitted to them."}, "values": {"host_band_gap_eV": 2.27, "stable_charges": null, "transition_levels": [{"charges": "+5/+3", "above_valence_band_eV": 0.78, "below_conduction_band_eV": 1.49}, {"charges": "+3/+1", "above_valence_band_eV": 0.85, "below_conduction_band_eV": 1.42}, {"charges": "+1/-1", "above_valence_band_eV": null, "below_conduction_band_eV": null}]}}, "DD-RSH-CAM": {"method": {"name": "DD-RSH-CAM supercell at one k-point, with the atoms relaxed from where r²SCAN left them after a search in PBEsol, and from the structures that were supplied afterwards, and corrected for its size, with r²SCAN's changes of energy in a larger supercell of 160 atoms", "program": "Our DFT code, after the semilocal runs in VASP 6.6.1, with our own scripts for the search, the relaxations and the size correction", "known_error": "As it's run here, against 9 measured levels of interstitials (all in Si or Ge), this method was 0.23 eV off on average, or 20% of the gap (54% at worst), and mostly too high, where guessing mid-gap is 26% off. Any that it didn't find in the gap (2) count as at its edge. That missed our pass mark, since it lacked over a fifth of the levels. It gave no value for 1 more. The tests of the method as it's run here weren't blind: the calculation, and our rules for which values count, were refined after results on those cases had been seen, though nothing was fitted to them."}, "values": {"host_band_gap_eV": 2.31, "stable_charges": null, "transition_levels": [{"charges": "+5/+3", "above_valence_band_eV": 0.84, "below_conduction_band_eV": 1.47}, {"charges": "+3/+1", "above_valence_band_eV": 0.94, "below_conduction_band_eV": 1.37}, {"charges": "+1/-1", "above_valence_band_eV": null, "below_conduction_band_eV": null}]}}}, "agreement": "This defect has no settled list of stable charges in HSE06 or DD-RSH-CAM, so the functionals aren't compared on those, or on whether it has donor or acceptor levels. Of the levels that can be compared, (+3/+1) differs most: HSE06 and DD-RSH-CAM put it 37% and 41% of the way up their gaps, and differ by 4% of the gap. Levels that aren't settled in HSE06 and DD-RSH-CAM are left out of this comparison, and may differ more. These results aren't independent: they share the structures that were supplied, the hybrids otherwise start from r²SCAN's structures and spins, or from each other's, and try no other charge, and r²SCAN takes HSE06's band edges.", "formation_energy_from_the_elements_in_mid_gap": {"about": "The guest comes from its element at 0 K, and any atom that it replaces returns to its own, so no compound limits their chemical potentials. The Fermi level is in the middle of HSE06's gap, and each method has its own lowest charge there. The elements have r²SCAN's structures and magnetic orders in each method, but for weak moments and moves worth under 0.05 eV, and any change that r²SCAN found in a larger supercell is added in each. Unless it's noted otherwise, the r²SCAN and rev-vdW-DF2 values are VASP's, shifted by our DFT code's difference from it on single points in r²SCAN. The HSE06 value comes from the same code and supercells as its levels, with no dispersion forces. The rev-vdW-DF2 value comes from single points in VASP on r²SCAN's structures and spins, at each charge within 0.5 eV of the lowest in r²SCAN. HSE06's and rev-vdW-DF2's formation energies haven't been checked against measurements.", "r²SCAN": {"program": "VASP, shifted towards our DFT code", "charge": 1, "energy_eV": 1.38}, "HSE06": {"no_value": "It isn't settled in this method."}, "rev-vdW-DF2": {"program": "VASP, shifted towards our DFT code", "charge": 1, "energy_eV": 1.11}, "agreement": {"on_the_sign": "they agree", "spread_eV": 0.27, "spread_as_percent_of_the_mean_size": 22}}, "explaining_quantities": {"about": "These are for the first supercell, and the charges that came out stable, except those whose energy is only an estimate. Each functional relaxes from the last one's structure, and stops once it's predicted to gain under 8 meV more (16 in r²SCAN, after its first step), so distances may be a few hundredths of an Å off its own minimum, or still the last one's. One k-point can split bonds that should be equal, by as much as 6% for a soft centre in a narrow gap, and so a splitting of that size doesn't show a real distortion. A guest's move off its site may be false too. Orbitals are Kohn–Sham ones at the supercell's one k-point, which misses the band edges, and count from that functional's own valence-band top with no correction for the cell's charge, so they aren't transition levels. The nearest atoms needn't all be bonded.", "host_band_edges_on_r²SCAN's_structure_with_the_mean_potentials_aligned": {"r²SCAN": {"valence_band_top_eV": 0.0, "conduction_band_bottom_eV": 1.58}, "HSE06": {"valence_band_top_eV": -0.42, "conduction_band_bottom_eV": 1.85}}, "host_static_permittivity_in_r²SCAN_principal_values": [33.6, 38.1, 57.0], "r²SCAN": {"moments_and_shares": "within VASP's atomic spheres", "by_charge": {"+5": {"nearest_atoms_Å": {"Ta": [2.45, 2.46, 2.7], "N": [2.71, 2.76, 2.86, 2.94, 2.94, 2.94, 2.96]}, "largest_move_of_a_host_atom_Å": 2.06, "the_cell's_moment_μB": 0, "highest_filled_orbital": {"eV": -0.24, "percent_on_the_guest": 1}, "lowest_empty_orbital": {"eV": 1.59, "percent_on_the_guest": 0}}, "+1": {"nearest_atoms_Å": {"Ta": [2.42, 2.44, 2.64], "N": [2.72, 2.8, 2.8, 2.83, 2.88, 2.97, 2.99]}, "largest_move_of_a_host_atom_Å": 2.64, "the_cell's_moment_μB": 0, "highest_filled_orbital": {"eV": -0.22, "percent_on_the_guest": 0}, "lowest_empty_orbital": {"eV": 1.99, "percent_on_the_guest": 0}}, "-1": {"nearest_atoms_Å": {"Ta": [2.49, 2.5], "N": [2.6, 2.68, 2.69, 2.69, 2.69, 2.96, 2.98]}, "largest_move_of_a_host_atom_Å": 0.36, "the_cell's_moment_μB": 0, "highest_filled_orbital": {"eV": -0.2, "percent_on_the_guest": 4}, "lowest_empty_orbital": {"eV": 2.04, "percent_on_the_guest": 0}}}}, "HSE06": {"moments_and_shares": "Hirshfeld's and Voronoi's, in our DFT code", "by_charge": {"+5": {"is_settled": false, "nearest_atoms_Å": {"Ta": [2.45, 2.46, 2.68], "N": [2.72, 2.76, 2.87, 2.91, 2.92, 2.95, 2.96]}, "largest_move_of_a_host_atom_Å": 2.08, "the_cell's_moment_μB": 0, "highest_filled_orbital": {"eV": -0.25, "percent_on_the_guest": 1}, "lowest_empty_orbital": {"eV": 2.48, "percent_on_the_guest": 0}}, "+3": {"is_settled": false, "nearest_atoms_Å": {"Ta": [2.42, 2.44, 2.55], "N": [2.65, 2.7, 2.77, 2.78, 2.86, 3.0]}, "largest_move_of_a_host_atom_Å": 3.37, "the_cell's_moment_μB": 0, "highest_filled_orbital": {"eV": -0.23, "percent_on_the_guest": 0}, "lowest_empty_orbital": {"eV": 2.32, "percent_on_the_guest": 0}}, "+1": {"is_settled": false, "nearest_atoms_Å": {"Ta": [2.43, 2.44, 2.63], "N": [2.73, 2.78, 2.8, 2.82, 2.89, 2.97, 3.0]}, "largest_move_of_a_host_atom_Å": 2.63, "the_cell's_moment_μB": 0, "highest_filled_orbital": {"eV": -0.26, "percent_on_the_guest": 0}, "lowest_empty_orbital": {"eV": 2.71, "percent_on_the_guest": 1}}, "-1": {"is_settled": false, "nearest_atoms_Å": {"Ta": [2.48, 2.5], "N": [2.58, 2.68, 2.68, 2.69, 2.69, 2.97, 2.99]}, "largest_move_of_a_host_atom_Å": 0.35, "the_cell's_moment_μB": 0, "highest_filled_orbital": {"eV": -0.22, "percent_on_the_guest": 4}, "lowest_empty_orbital": {"eV": 2.77, "percent_on_the_guest": 0}}}}, "DD-RSH-CAM": {"moments_and_shares": "Hirshfeld's and Voronoi's, in our DFT code", "by_charge": {"+5": {"is_settled": false, "nearest_atoms_Å": {"Ta": [2.46, 2.47, 2.68], "N": [2.73, 2.76, 2.87, 2.91, 2.92, 2.94, 2.96]}, "largest_move_of_a_host_atom_Å": 2.09, "the_cell's_moment_μB": 0, "highest_filled_orbital": {"eV": -0.25, "percent_on_the_guest": 1}, "lowest_empty_orbital": {"eV": 2.56, "percent_on_the_guest": 0}}, "+3": {"is_settled": false, "nearest_atoms_Å": {"Ta": [2.42, 2.43, 2.56], "N": [2.65, 2.71, 2.78, 2.78, 2.86, 3.0]}, "largest_move_of_a_host_atom_Å": 3.38, "the_cell's_moment_μB": 0, "highest_filled_orbital": {"eV": -0.2, "percent_on_the_guest": 0}, "lowest_empty_orbital": {"eV": 2.46, "percent_on_the_guest": 1}}, "+1": {"is_settled": false, "nearest_atoms_Å": {"Ta": [2.43, 2.45, 2.64], "N": [2.73, 2.78, 2.8, 2.82, 2.89, 2.97, 2.99]}, "largest_move_of_a_host_atom_Å": 2.62, "the_cell's_moment_μB": 0, "highest_filled_orbital": {"eV": -0.26, "percent_on_the_guest": 1}, "lowest_empty_orbital": {"eV": 2.75, "percent_on_the_guest": 1}}, "-1": {"is_settled": false, "nearest_atoms_Å": {"Ta": [2.49, 2.5], "N": [2.58, 2.68, 2.68, 2.69, 2.69, 2.96, 2.99]}, "largest_move_of_a_host_atom_Å": 0.35, "the_cell's_moment_μB": 0, "highest_filled_orbital": {"eV": -0.21, "percent_on_the_guest": 7}, "lowest_empty_orbital": {"eV": 2.81, "percent_on_the_guest": 0}}}}}, "structure": {"host": {"relaxed_in": "r²SCAN", "relaxed_by": "our DFT code", "cell": {"a": 3.872, "b": 10.262, "c": 10.298}, "sites": [["Ta", "4c", 0, 0.1966, 0.25], ["Ta", "8f", 0, 0.1334, 0.56], ["N", "4c", 0, 0.763, 0.25], ["N", "8f", 0, 0.047, 0.1187], ["N", "8f", 0, 0.3079, 0.0741]], "starting_structure": "a measured one from the Crystallography Open Database"}, "defect_in_r²SCAN": {"supercell_vectors_Å": [[0.0, -10.262, 0.0], [0.0, 0.0, 10.298], [-9.681, -5.131, 0.0]], "the_16_nearest_atoms_from_the_guest_by_charge_Å": {"+5": [["Ta", 1.07, 1.8, -1.27], ["Ta", 1.08, -1.99, 0.97], ["Ta", 0.88, 1.1, 2.31], ["N", -0.93, -2.44, 0.76], ["N", 1.21, 0.21, -2.48], ["N", -0.88, 2.47, -1.15], ["N", 1.09, 2.62, 0.76], ["N", 1.07, -0.84, 2.61], ["N", -2.93, 0.12, 0.25], ["N", -0.98, 1.59, 2.29], ["N", 1.06, -2.75, -1.09], ["N", 3.1, 0.31, 0.58], ["Ta", -2.85, -1.75, 0.83], ["Ta", -2.82, 1.69, -1.12], ["N", 2.93, 0.97, 1.67], ["Ta", -0.85, 3.4, 0.83]], "+1": [["Ta", 0.92, 2.02, -0.97], ["Ta", 0.95, -1.8, 1.34], ["Ta", 0.89, -1.03, -2.26], ["N", 1.05, -0.17, 2.51], ["N", -1.1, 2.48, -0.67], ["N", 0.16, 0.91, -2.64], ["N", 0.92, -2.58, -0.71], ["N", -1.03, -2.42, 1.19], ["N", -1.09, -1.62, -2.24], ["N", -2.98, -0.09, -0.2], ["N", 0.92, 2.81, 1.1], ["N", 1.66, 0.86, -2.54], ["Ta", -2.98, 1.77, -0.82], ["Ta", -1.02, -3.33, -0.82], ["Ta", -2.96, -1.66, 1.16], ["Ta", 0.92, 1.74, 3.07]], "-1": [["Ta", 1.89, 1.62, -0.02], ["Ta", -1.92, 1.61, -0.02], ["N", -0.01, 2.6, -0.03], ["N", -2.28, 0.09, 1.41], ["N", 2.29, 0.1, 1.41], ["N", 2.27, 0.1, -1.45], ["N", -2.27, 0.1, -1.45], ["N", -0.01, -2.34, 1.81], ["N", -0.01, -2.33, -1.86], ["Ta", 1.97, -1.74, 1.94], ["Ta", -1.98, -1.76, 1.95], ["Ta", 1.97, -1.75, -1.98], ["Ta", -1.98, -1.75, -1.99], ["N", 1.93, -2.78, -0.02], ["N", -1.95, -2.79, -0.02], ["Ta", -0.02, -3.46, -0.02]]}}}, "notes": {"on all the methods": ["Charges from +5 to −1 were calculated, in a supercell of 80 atoms whose images lie 10.3 Å apart. There, at one mean-value k-point, away from Γ, VASP relaxed 57 defect structures with PBEsol, and then, with r²SCAN, the best at each charge that the defect held. A relaxation stops, often at its first step in the second functional, once it is predicted to gain under 4 meV more in the first or 8 meV in the second (16 after its first step), and that gain is counted. One that runs out of steps may have up to 50 meV left. The size correction (after Kumagai and Oba) uses a static permittivity of 34 to 57 by axis. Of the structures in PBEsol, 36 began from random places, at charges of +1, 0 and −1, and three of these came to no usable end. Where PBEsol left other forms near the best there, the lowest few were relaxed in r²SCAN too. Last, three in PBEsol began from the best structure of a nearby charge. That stage found no clearly lower state that is counted. After all that, six more structures were supplied, since other runs of ours suggested a lower state or a further stable charge. At +3, +2, +1 and 0 there were four that we had reached by relaxations, at this charge or others, from a starting structure with the guest in a host atom's place and that atom beside it. At +5 and +4 there were two that we had reached by relaxations, at this charge or others, from a structure that our searches by DFT had found for another guest in this crystal. Each was relaxed in r²SCAN in the first supercell and, if it was sound there, in the larger one, which decides. That lowered r²SCAN's own state by 0.99 eV at +1. At +5, +4, +3 and +2 it gave the only state that the defect holds by itself in r²SCAN. At 0 it came to no usable end in r²SCAN. This study's search in PBEsol hadn't reached +5, +4, +3 and +2. Each form that we had reached so was also tried in PBEsol at any nearby charge where it seemed promising, and only the best were supplied.", "But for what was supplied, only its likeliest places and some random ones were calculated, so a lower one may have been missed.", "A guest that takes a host atom's site, and leaves that atom between the others, can count as this defect too, but the search often misses such forms. The values aren't compared with those of the two as separate defects, which may cost less.", "At a charge of +1 and +5 it has pushed one N so far that it may have taken that atom's site, and left that atom as the interstitial. The two may then cost less apart.", "Only the nearest neighbours are listed, so longer bonds may be left out.", "Every value leaves out spin–orbit coupling, which in r²SCAN hardly changes the host's gap.", "The host was relaxed with its symmetry kept. On a coarser k-mesh that both codes took, VASP's gap with the supercell's PAW files differs from our DFT code's in HSE06 by −0.074 eV (−3.2%), and in DD-RSH-CAM by −0.147 eV (−6.4%). The conduction-band bottom is set by our DFT code's gap, so depths below it from VASP's cells would change by as much against VASP's own.", "DD-RSH-CAM's share of exact exchange comes from the electronic permittivity in r²SCAN, and wasn't made self-consistent. Fitted to the screening in the random-phase approximation on r²SCAN's bands, its inverse range is 1.43 Å⁻¹.", "The search can still miss a lower structure. In 91 settled defects of a random sample, twelve further random starting structures at each charge that they held lowered the least energy at some Fermi level by over 0.1 eV in 11, in r²SCAN's first supercell. The median of those falls was 0.4 eV (17% of the gap), and the largest 1.9 eV. Counting unstable charges too, 27 of 424 states fell by over 0.1 eV. This record's values include no such further random structures.", "To scale any error here, 0.1 eV is 4.4% of this crystal's gap in HSE06. The tests and other runs of ours that the methods' notes cite mostly used earlier builds of the programs."], "on r²SCAN": ["Aligned by the mean electrostatic potential, HSE06's valence-band top lies 0.42 eV below r²SCAN's, and its conduction-band bottom 0.26 eV above r²SCAN's, whose gap is 1.58 eV with the supercell's settings. Unless it is said below, a deep level stays put while those edges move, so its depth changes by that edge's shift.", "With r²SCAN, VASP also relaxed the states that are stable or nearly so in a larger supercell, of 160 atoms whose images lie 12.9 Å apart, and corrected them likewise. That changed their energies by +0.14 eV at +5, +0.08 eV at +4, +0.03 eV at +3, −0.04 eV at +2, −0.10 eV at +1, +0.01 eV at 0 and −0.04 eV at −1. The results include those changes, while the structures are the first cell's. Any other charge takes the change of the nearest one that was repeated. Counting from the valence-band top, the first cell alone gave (+5/+1) at 0.81 eV; (+1/−1) at 1.28 eV. A still larger cell might move the formation energy by up to as much again, either way.", "The level (+5/+1) takes more than one electron at once (negative U), and there the charge +4 lies 0.67 eV higher, +3 lies 0.01 eV higher and +2 lies 0.20 eV higher. The level (+1/−1) takes more than one electron at once (negative U), and there the charge 0 lies 0.61 eV higher.", "At a charge of −1, it has 2 Ta at 2.50 Å and 7 N at 2.60 to 2.98 Å. At a charge of +1, it has 3 Ta at 2.42 to 2.64 Å and 5 N at 2.72 to 2.88 Å, and one N atom has moved 2.6 Å away from it, and two N have formed a bond of 1.50 Å. At a charge of +5, it has 3 Ta at 2.45 to 2.70 Å and 7 N at 2.71 to 2.96 Å, and one N atom has moved 2.1 Å away from it, and two N have formed a bond of 1.28 Å.", "At a charge of +3 it or the atoms near it can rearrange, but the best such structure that was found misses being stable by 0.01 eV where it comes nearest: it has 3 Ta at 2.41 to 2.55 Å and 5 N at 2.66 to 2.85 Å, and one N atom has moved 3.4 Å off its site, and two N have formed a bond of 1.25 Å.", "By these energies the crystal can't form from N₂ at 1000 K and 1 bar (−1.03 eV for N), so the growth that needs the least of that gas is taken, whether or not it is the best. From its element at 0 K, whatever else that would form, it costs 1.58 eV less.", "At a charge of +5 the correction for the cell's size is 1.4 eV. It takes the charge as a point, and hasn't been tested here at so high a charge, so what rests on that state is less sure than usual. The study stops at a charge of +5, though the defect may have more electrons to lose. So a level may be missing, and the formation energy too high where the Fermi level is low.", "With the Fermi level less than 0.24 eV above the valence-band top its energy is below zero, so it would form until it had pushed the Fermi level back.", "The chemical potentials rest on energies at 0 K in r²SCAN, by our DFT code, of the elements, the host and any competing phases, each relaxed within its symmetry and searched for lower magnetic states in small cells. Those phases were picked from lists of known and predicted crystals by earlier calculations and learned potentials' estimates, so one may have been missed. Unmeasured cells that seem to be only the host with a little of the guest weren't counted.", "The potentials depend on a compound that is made of molecules, and is counted as a solid at 0 K. If it's a gas in a real growth, the defect's cost could differ by an eV or more."], "on HSE06": ["Our DFT code then relaxed the perfect cell and ten of the defect's structures in HSE06, on the same lattice. The perfect cell's atoms moved by up to 0.01 Å, which gained 0.03 eV, and the defect's structures were given the same moves beforehand. The valence-band top and the gap of 2.27 eV are HSE06's by our DFT code for the crystal's own cell, whose atoms were relaxed likewise, but on a k-mesh and with its symmetry kept. That hardly changed the gap.", "At each structure's end our DFT code searched for a lower electronic state, with the net spin free. The atoms were held in that search, so it can miss a state that is lower only once they have moved. For the states that count it found none more than 0.03 eV lower.", "Last, this hybrid relaxed the defect straight from each supplied structure. At +5, +4, +3, +2 and +1 that gave the state that counts, whose gain on relaxing is from there. At 0 that came to no usable end.", "With r²SCAN, VASP also relaxed the states that are stable or nearly so in a larger supercell, of 160 atoms whose images lie 12.9 Å apart, and corrected them likewise. That changed their energies by +0.14 eV at +5, +0.08 eV at +4, +0.03 eV at +3, −0.04 eV at +2, −0.10 eV at +1, +0.01 eV at 0 and −0.04 eV at −1. HSE06 wasn't run in that cell, and its energies at those charges are given the same changes. Any other charge takes the change of the nearest one that was repeated.", "As the Fermi level rises through the gap, the defect's charge seems to go from +5 to +3, then +1, then −1. (+5/+3) lies 0.78 eV above the valence-band top and 1.49 eV below the conduction-band bottom. It takes more than one electron at once (negative U), and there the charge +4 lies 0.76 eV higher. (+3/+1) lies 0.85 eV above the valence-band top and 1.42 eV below the conduction-band bottom. It takes more than one electron at once (negative U), and there the charge +2 lies 0.24 eV higher. (+1/−1) isn't settled: at a charge of 0, its electron might trap itself in so polar a crystal, and no distortion that would trap it was calculated. Whatever that state's energy, the charges +1 and −1 cross 1.51 eV above the valence-band top and 0.77 eV below the conduction-band bottom, so the donor level is at least that deep. The charge of −1 may not be stable at all, since the state at a charge of 0 may lie lower.", "Counting from the valence-band top, the study from r²SCAN's energies, in the same gap, has (+5/+1) at 0.75 eV; (+1/−1) at 1.31 eV.", "At a charge of −1, it has 2 Ta at 2.49 Å and 7 N at 2.58 to 2.99 Å. At a charge of +1, it has 3 Ta at 2.43 to 2.63 Å and 5 N at 2.73 to 2.89 Å, and one N atom has moved 2.6 Å away from it, and two N have formed a bond of 1.50 Å. At a charge of +3, it has 3 Ta at 2.42 to 2.55 Å and 5 N at 2.65 to 2.86 Å, and one N atom has moved 3.4 Å off its site, and two N have formed a bond of 1.24 Å. At a charge of +5, it has 3 Ta at 2.45 to 2.68 Å and 7 N at 2.72 to 2.96 Å, and one N atom has moved 2.1 Å away from it, and two N have formed a bond of 1.26 Å.", "The defect's own relaxation in HSE06 gained 0.05 eV at +5, 0.03 eV at +4, 0.03 eV at +3, 0.05 eV at +2, 0.02 eV at +1, 0.01 eV at 0 and 0.01 eV at −1.", "At a charge of +5 the correction for the cell's size is 0.3 eV. It takes the charge as a point, and hasn't been tested here at so high a charge, so what rests on that state is less sure than usual. The study stops at a charge of +5, though the defect may have more electrons to lose. So a level may be missing where the Fermi level is low.", "These further numbers aren't settled. By HSE06's own states, at +5, +4, +3, +2, +1, 0 and −1, (+1/0) lies 0.04 eV inside the conduction band."], "on DD-RSH-CAM": ["Our DFT code then relaxed the perfect cell and ten of the defect's structures in DD-RSH-CAM, on the same lattice. The perfect cell's atoms moved by up to 0.01 Å, which gained 0.04 eV, and the defect's structures were given the same moves beforehand. The valence-band top and the gap of 2.31 eV are DD-RSH-CAM's by our DFT code for the crystal's own cell, whose atoms were relaxed likewise, but on a k-mesh and with its symmetry kept. That widened the gap by 0.01 eV. DD-RSH-CAM's share of exact exchange falls from 100% at short range to 11% at long range, which is the inverse of the crystal's electronic permittivity, and is half way between at 0.3 Å. Where a band edge is made of d levels whose shell isn't full, DD-RSH-CAM's gap can be far too wide: by 1 to 3 eV in the monoxides from MnO to NiO (Liu et al., 2020, J. Phys.: Condens. Matter 32, 015502). In our tests it is 0.7 eV too wide in TiO₂, whose shell is empty, and in LiCoO₂, whose cobalt has no moment, it is 6.5 eV where HSE06 gives 4.2.", "At each structure's end our DFT code searched for a lower electronic state, with the net spin free. The atoms were held in that search, so it can miss a state that is lower only once they have moved. For the states that count it found none more than 0.03 eV lower.", "Last, this hybrid relaxed the defect straight from each supplied structure. At +5, +4, +3, +2 and +1 that gave the state that counts, whose gain on relaxing is from there. At 0 that came to no usable end.", "With r²SCAN, VASP also relaxed the states that are stable or nearly so in a larger supercell, of 160 atoms whose images lie 12.9 Å apart, and corrected them likewise. That changed their energies by +0.14 eV at +5, +0.08 eV at +4, +0.03 eV at +3, −0.04 eV at +2, −0.10 eV at +1, +0.01 eV at 0 and −0.04 eV at −1. DD-RSH-CAM wasn't run in that cell, and its energies at those charges are given the same changes. Any other charge takes the change of the nearest one that was repeated.", "As the Fermi level rises through the gap, the defect's charge seems to go from +5 to +3, then +1, then −1. (+5/+3) lies 0.84 eV above the valence-band top and 1.47 eV below the conduction-band bottom. It takes more than one electron at once (negative U), and there the charge +4 lies 0.78 eV higher. (+3/+1) lies 0.94 eV above the valence-band top and 1.37 eV below the conduction-band bottom. It takes more than one electron at once (negative U), and there the charge +2 lies 0.24 eV higher. (+1/−1) isn't settled: at a charge of 0, its electron might trap itself in so polar a crystal, and no distortion that would trap it was calculated. Whatever that state's energy, the charges +1 and −1 cross 1.59 eV above the valence-band top and 0.72 eV below the conduction-band bottom, so the donor level is at least that deep. The charge of −1 may not be stable at all, since the state at a charge of 0 may lie lower.", "Counting from the valence-band top, the study from r²SCAN's energies, in HSE06's gap of 2.3 eV, has (+5/+1) at 0.75 eV; (+1/−1) at 1.31 eV. That puts (+5/+1) 1.52 eV and (+1/−1) 0.96 eV below HSE06's conduction-band bottom.", "At a charge of −1, it has 2 Ta at 2.50 Å and 7 N at 2.58 to 2.99 Å. At a charge of +1, it has 3 Ta at 2.43 to 2.64 Å and 5 N at 2.73 to 2.89 Å, and one N atom has moved 2.6 Å away from it, and two N have formed a bond of 1.49 Å. At a charge of +3, it has 3 Ta at 2.42 to 2.56 Å and 5 N at 2.65 to 2.86 Å, and one N atom has moved 3.4 Å off its site, and two N have formed a bond of 1.23 Å. At a charge of +5, it has 3 Ta at 2.46 to 2.68 Å and 7 N at 2.73 to 2.96 Å, and one N atom has moved 2.1 Å away from it, and two N have formed a bond of 1.25 Å.", "The defect's own relaxation in DD-RSH-CAM gained 0.08 eV at +5, 0.04 eV at +4, 0.04 eV at +3, 0.06 eV at +2, 0.02 eV at +1, 0.01 eV at 0 and 0.01 eV at −1.", "At a charge of +5 the correction for the cell's size is 0.3 eV. It takes the charge as a point, and hasn't been tested here at so high a charge, so what rests on that state is less sure than usual. The study stops at a charge of +5, though the defect may have more electrons to lose. So a level may be missing where the Fermi level is low.", "These further numbers aren't settled. By DD-RSH-CAM's own states, at +5, +4, +3, +2, +1, 0 and −1, (+1/0) lies 0.04 eV inside the conduction band."]}, "run_times": ["HSE06 single point, with a search for lower states, in our DFT code (80 atoms): 618 s on 8 vCPUs (AMD EPYC).", "HSE06 relaxation, with a search for lower states, in our DFT code (80 atoms): 414 s on 8 vCPUs (AMD EPYC).", "HSE06 band edges of the host in our DFT code (16 atoms): 33 s on 16 vCPUs (AMD EPYC).", "HSE06 relaxation of the host's own cell in our DFT code (16 atoms): 104 s on 8 vCPUs (AMD EPYC).", "HSE06 band edges of the host in our DFT code (16 atoms): 78 s on 8 vCPUs (AMD EPYC).", "HSE06 relaxation, with a search for lower states, in our DFT code, 3 runs (81 atoms): 23 to 32 s each on one H200.", "HSE06 relaxation, with a search for lower states, in our DFT code, 7 runs (81 atoms): 23 to 37 s each on one H100.", "DD-RSH-CAM single point, with a search for lower states, in our DFT code (80 atoms): 937 s on 8 vCPUs (AMD EPYC).", "DD-RSH-CAM relaxation, with a search for lower states, in our DFT code, 3 runs (80 to 81 atoms): 778 to 1,206 s each on 8 vCPUs (AMD EPYC).", "DD-RSH-CAM band edges of the host in our DFT code (16 atoms): 43 s on 16 vCPUs (AMD EPYC).", "DD-RSH-CAM relaxation of the host's own cell in our DFT code (16 atoms): 138 s on 8 vCPUs (AMD EPYC).", "DD-RSH-CAM band edges of the host in our DFT code (16 atoms): 245 s on 8 vCPUs (Intel Xeon).", "DD-RSH-CAM relaxation, with a search for lower states, in our DFT code, 2 runs (81 atoms): 43 to 46 s each on one H200.", "DD-RSH-CAM relaxation, with a search for lower states, in our DFT code, 6 runs (81 atoms): 32 to 64 s each on one H100.", "HSE06 single point of a reference in our DFT code (2 atoms): 6 s on 8 vCPUs (AMD EPYC).", "r²SCAN single point, with a search for lower states, in our DFT code, 4 runs (80 to 81 atoms): 58 to 317 s each on 8 vCPUs (AMD EPYC, AMD EPYC 9755).", "r²SCAN single point of a reference in our DFT code (2 atoms): 5 s on 8 vCPUs (AMD EPYC).", "G₀W₀ of the host in our DFT code (16 atoms): 69 s on 16 vCPUs (Intel Xeon).", "G₀W₀ of a doped supercell in our DFT code, 3 runs (81 atoms): 203 to 360 s each on 16 vCPUs (AMD EPYC 9755)."]}